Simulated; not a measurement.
{"formula": "Cs3CuF6", "space_group": "C2/m", "property": "effective masses", "method": {"name": "r²SCAN without spin–orbit coupling or phonons, as the bare bands' conductivity masses, averaged over each edge's carriers at 300 K", "program": "The DFT code and BoltzTraP2 26.3.1"}, "notes": ["A carrier's mass is the harmonic mean over directions.", "The distance to the next band is the least at one k-point, among the states within 0.1 eV of the edge.", "The masses are averaged over magnetic domains.", "The moments are held in their order, which a real crystal may have lost at 300 K. Another order, even of nearly the same energy, can halve or double a heavy mass.", "Values are capped at 50 mₑ. A heavier mass is only rough, and the interpolation's noise can make it far too light.", "The remaining notes are on the crystal's structure and ground state.", "r²SCAN can choose the wrong magnetic order, or give one to a crystal that really has none."], "caution": "Some of these results are doubtful; see the notes after them.", "values": {"electron_mass_mₑ": "over 50", "electron_masses_by_direction_mₑ": {"at 16° from a": "over 50", "across that direction": "over 50"}, "electron_density_of_states_mass_mₑ": 41, "effective_density_of_conduction_states_at_300_K_per_cm3": 6.5e+21, "distance_to_the_next_conduction_band_of_its_spin_eV": 0.0, "hole_mass_mₑ": "over 50", "hole_masses_by_direction_mₑ": {"at 10° from a": 48, "along b": "over 50", "at 10° from the normal to the ab plane": "over 50"}, "hole_density_of_states_mass_mₑ": 29, "effective_density_of_valence_states_at_300_K_per_cm3": 3.9e+21, "distance_to_the_next_valence_band_of_its_spin_eV": 0.0}, "structure": {"cell": {"a": 11.374, "b": 6.51, "c": 6.72, "beta": 124.85}, "sites": [["Cs", "2a", 0, 0, 0], ["Cs", "4i", 0.2451, 0, 0.7422], ["Cu", "2d", 0, 0.5, 0.5], ["F", "4i", 0.3003, 0, 0.2522], ["F", "8j", 0.0276, 0.2937, 0.3304]], "relaxed_in": "r²SCAN", "starting_structure": "a calculated one from the Alexandria database"}, "ground_state": {"method": "r²SCAN", "program": "dft", "energy_above_hull_meV_per_atom": 0, "magnetic_order": "antiferromagnetic"}, "notes_on_the_results": {"notes": ["Electrons: 440 mₑ at 16° from a and 750 across that direction, with a harmonic mean of 610. Their density-of-states mass, with all bands and valleys, is 40.6 mₑ. At the edge's own wavevector, the next band of its spin lies 0.02 eV higher. Among the states within 0.1 eV of the edge, that vertical distance falls to zero.", "Holes: 48.1 mₑ at 10° from a, 52 along b and 58 at 10° from the normal to the ab plane, with a harmonic mean of 52. Their density-of-states mass, with all bands and valleys, is 29.0 mₑ. At the edge's own wavevector, the next band of its spin lies 0.01 eV lower. Among the states within 0.1 eV of the edge, that vertical distance falls to zero.", "The gap of these bands, 2.29 eV, is well under HSE06's, 4.22, but HSE06 can overstate the gaps of such compounds, so either may be the nearer.", "The magnetic cell is twice as large as the crystal's primitive cell. That folds the bands, so the next band can be the same one, brought from another wavevector.", "The interpolation failed our checks on a uniform k-mesh of 144 points, so these masses are from one of 405, with any finer points near the band edges.", "The remaining notes are on the crystal's structure and ground state.", "The crystal's relaxation began in space group P-1 with 10 atoms in the primitive cell, and ended within 0.03 Å of the higher symmetry of space group C2/m.", "Without a U, the gap in r²SCAN of a compound with moments on an open d shell can be several times too narrow."], "on_the_method": {"known_error": "We have no test on magnets or on bands as narrow as its electrons' and holes', whose masses depend strongly on the functional, and whose real carriers often hop as small polarons."}}, "run_times": {"this_property": ["r²SCAN single point with band energies, 11 runs (20 atoms, 108 k-points, spin-polarised): from 11 s (bands at 1 k-point) to 3.6 min (bands at 328 k-points) on 16 vCPUs, summing to 13 min.", "BoltzTraP2, band interpolation and Boltzmann transport, 2 runs (20 atoms, 8 bands): 4 s (109 irreducible k-points) and 5 s (819 irreducible k-points) on 4 vCPUs (AMD EPYC).", "Together these used 3.5 vCPU-hours."]}}